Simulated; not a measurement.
{"formula": "Cd2ZnSe3", "space_group": "Imm2", "property": "point defect", "of": {"defect": "Se on Cd's site"}, "method": {"name": "r²SCAN+rVV10 supercell at one k-point, searched from several starting structures in PBEsol, corrected for its size, and set against HSE06's band edges", "program": "VASP 6.6.1, with our DFT code for the band edges and the permittivity, and pydefect 0.10.1 for the correction", "known_error": "This sort of defect wasn't checked systematically, but donors' levels deeper than 0.1 eV were 0.4 eV from measured ones on average, and anion vacancies' 0.6 eV; formation energies were 0.5 eV off for Schottky and Frenkel pairs, nearly all in halides, and a like calculation of neutral oxygen vacancies was 0.8 eV off."}, "notes": ["Charges from +4 to −2 were calculated, in a supercell of 48 atoms whose images lie 10.3 Å apart. There, at one mean-value k-point, away from Γ, VASP relaxed 27 defect structures with PBEsol, and then, with r²SCAN+rVV10, the best at each charge that the defect held. A relaxation stops, often at its first step in the second functional, once it is predicted to gain under 4 meV more in the first or 8 meV in the second, and that gain is counted. One that runs out of steps may have up to 50 meV left. The size correction (after Kumagai and Oba) uses a static permittivity of 9.7 to 9.9 by axis.", "The remaining notes are on the crystal's structure and ground state.", "The gap in r²SCAN+rVV10 is typically 20 to 30% too narrow, by our tests."], "caution": "Some of these results are doubtful; see the notes after them.", "values": {"host_band_gap_eV": 1.71, "stable_charges": [2, 1, 0, -2], "transition_levels": [{"charges": "+2/+1", "above_valence_band_eV": 0.08, "below_conduction_band_eV": 1.63}, {"charges": "+1/0", "above_valence_band_eV": 0.44, "below_conduction_band_eV": 1.27}, {"charges": "0/-2", "above_valence_band_eV": 1.57, "below_conduction_band_eV": 0.14}], "formation_energy_with_fermi_level_at_valence_band_top_eV": {"+2": 1.08, "+1": 1.16, "0": 1.6, "-1": 3.31, "-2": 4.74}, "formation_energy_with_fermi_level_in_mid_gap_eV": 1.6, "growth_for_these_energies": {"favours_the_defect": "most", "chemical_potentials_from_elements_at_0_K_eV": {"Se": 0.0, "Cd": -1.45}, "in_equilibrium_with": ["the phases into which the crystal would decompose, in its place", "elemental Se", "solid CdSe from the Materials Project"]}, "opposite_growth": {"chemical_potentials_from_elements_at_0_K_eV": {"Se": -1.45, "Cd": 0.0}, "in_equilibrium_with": ["the phases into which the crystal would decompose, in its place", "elemental Cd", "solid CdSe from the Materials Project"], "adds_to_formation_energy_eV": 2.9}, "unpaired_electrons": {"+2": 0, "+1": 1, "0": 0, "-2": 0}, "capture_of_a_carrier": {"charge_before": 1, "captures": "electron", "zero_phonon_line_eV": 1.26, "relaxation_energy_eV": 0.47, "mean_phonon_energy_meV": 19, "huang_rhys_factor": 24.9, "classical_barrier_to_nonradiative_capture_eV": 0.34, "emission_peak_if_radiative_eV": 0.79, "emission_width_at_300_K_eV": 0.37}}, "structure": {"cell": {"a": 4.179, "b": 12.61, "c": 5.976}, "sites": [["Cd", "4d", 0, 0.3367, 0], ["Zn", "2a", 0, 0, 0.0014], ["Se", "2b", 0, 0.5, 0.7237], ["Se", "4d", 0, 0.1586, 0.7676]], "relaxed_in": "r²SCAN+rVV10", "starting_structure": "a calculated one from the Alexandria database"}, "ground_state": {"method": "r²SCAN+rVV10", "program": "our DFT code", "energy_above_hull_meV_per_atom": 8, "magnetic_order": "none"}, "notes_on_the_results": {"notes": ["Aligned by the mean electrostatic potential, HSE06's valence-band top lies 0.29 eV below r²SCAN+rVV10's, and its conduction-band bottom 0.25 eV above r²SCAN+rVV10's, whose gap is 1.17 eV with the supercell's settings. Unless it is said below, a deep level stays put while those edges move, so its depth changes by that edge's shift.", "The level (0/−2) takes more than one electron at once (negative U), and there the charge −1 lies 0.14 eV higher.", "At a charge of +2, it has 4 Se at 2.57 to 2.64 Å, where Cd had 4 Se at 2.64 Å. At a charge of +1, with one unpaired electron and 77% of the atoms' spin on two Se, it has 3 Se at 2.51 to 2.70 Å, where Cd had 4 Se at 2.64 Å (of which 1 Se is now 3.11 Å away), and lies 0.6 Å off the site. At a charge of 0, it has 3 Se at 2.51 to 2.73 Å, where Cd had 4 Se at 2.64 Å (of which 1 Se is now 3.40 Å away), and lies 0.9 Å off the site. At a charge of −2, it has 2 Se at 2.46 to 2.98 Å, 1 Zn at 2.50 Å and 1 Cd at 2.75 Å, where Cd had 4 Se at 2.64 Å (of which 2 Se are now 3.60 to 3.62 Å away), and lies 1.8 Å off the site, and one Se atom has moved 1.2 Å away from the defect's site.", "These energies put the crystal 8 meV per atom above its competing phases of other formulas, which is within the functional's error, so it is taken as level with them, which narrows the chemical potentials' range or fixes them.", "At a charge of +1 the defect can capture an electron from the conduction-band bottom, which frees 1.26 eV. The atoms then move, by 4.2 amu^½ Å in mass-weighted distance, and give 0.47 eV to phonons, so the emission peaks at 0.79 eV. Of that relaxation, 0.08 eV is the correction for the cell's size, mostly for the ions' polarisation beyond it. The motion and its forces are only those within the cell. By the forces that set off that motion, the phonons' mean energy is 19 meV, and so the Huang–Rhys factor is 25. That makes the band 0.22 eV wide at half its height in the cold, and 0.37 eV at 300 K. The two states' parabolas cross 0.34 eV up, which is the classical barrier to capture without light. Any error in HSE06's gap passes into these energies. Stiff modes rule the phonons' mean energy, so the Huang–Rhys factor is a lower bound. In our tests in GaN, this method's emission peaks were 0.15 to 0.9 eV too low.", "That near the valence-band top, and at so high a charge, (+2/+1) may not lie in the gap at all, given the error of the correction for the cell's size. That near the conduction-band bottom, and at so high a charge, (0/−2) may not lie in the gap at all, given the error of the correction for the cell's size.", "The level (+2/+1) lies inside r²SCAN's own valence band, and would leave the gap if it moved with that edge to HSE06's. The level (0/−2) lies inside r²SCAN's own conduction band, and would leave the gap if it moved with that edge to HSE06's. Only the nearest neighbours are listed, so longer bonds may be left out."]}, "run_times": {"this_property": ["Our DFT code, r²SCAN single point, 2 runs (6 atoms): 7 s (64 k-points) and 7 s (243 k-points) on 4 vCPUs.", "Our DFT code, r²SCAN single point with band energies (6 atoms, 64 k-points, bands at 78 k-points): 6 s on 16 vCPUs (AMD EPYC).", "Our DFT code, r²SCAN single point with band energies, 2 runs (6 atoms, bands at 4 k-points): 8 s (64 k-points) and 11 s (135 k-points) on 4 vCPUs.", "Our DFT code, HSE06 single point (6 atoms, 135 k-points): 52 s on 16 vCPUs (AMD EPYC).", "Our DFT code, r²SCAN DFPT Γ-point phonons, permittivity and Born charges with their ground state (6 atoms, 144 k-points, 576-point k-mesh for the density and further k-points of its own for the field's response): 87 s on 16 vCPUs (AMD EPYC).", "pydefect, finite-size charge corrections, 26 runs: 2 to 4 s each on 4 vCPUs (AMD EPYC), summing to 67 s.", "Its runs, timed or not, include those on the perfect crystal, and any on an element, but not those behind its hull of competing phases."]}}